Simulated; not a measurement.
{"formula": "La2AuAs2O", "space_group": "C2/m", "property": "Seebeck coefficient against doping and temperature", "of": {"carriers": "electrons"}, "method": {"name": "Boltzmann equation at a constant relaxation time, on HSE06's bands with spin–orbit coupling, as our own script fitted them to its levels and r²SCAN's", "program": "The DFT code and BoltzTraP2 26.3.1", "known_error": "In our tests on five undoped semimetals at 300 K, it had the wrong sign in two, and missed the measured coefficients by 8 to 79 μV/K, while it gave another, Fe₂VAl, a false gap of about 1 eV. In later tests with the DFT code on ScAs and WSi₂, whose bands overlap by over 1 eV, it had the right signs, and missed their small coefficients by up to 7 μV/K. In our tests on 16 doped crystals with gaps under 1 eV in r²SCAN, it missed 66 measured coefficients by 20 μV/K in the median, and nine in ten by under 70."}, "notes": ["BoltzTraP2 interpolated the bands from 699 k-points that symmetry leaves distinct, and misses further points near the edges by about 1 meV.", "Each mass is that of one parabolic band with as many electrons and the same conductivity or Seebeck coefficient. Those are of the electrons alone, and count the undoped crystal's own among them.", "The values without an axis are for grains of all orientations side by side. In so low a symmetry the axes are the conductivity's principal ones, which are found anew at each doping and temperature.", "While one sign of carrier conducts, the coefficient depends on how the relaxation time changes with energy, and not on its length. The second set of values has scattering in proportion to the density of states, which in doped crystals missed measurements by more, nearly always falling short, and sometimes had the wrong sign.", "The highest power factor is sought among the dopings of 10¹⁷ to 10²¹ per cm³ that give the coefficient the carriers' own sign, and leave the Fermi level within 0.5 eV of the gap.", "Doping only moves the Fermi level in the static crystal's bands, which is crude at 10²¹ per cm³. Phonon drag and polarons are left out, and whether the crystal can be so doped or so heated isn't calculated."], "caution": "Some of these results are doubtful; see the notes after them.", "structure": {"cell": {"a": 15.634, "b": 4.393, "c": 10.361, "beta": 130.79}, "sites": [["La", "4i", 0.1356, 0, 0.318], ["La", "4i", 0.1772, 0, 0.7362], ["Au", "4i", 0.4135, 0, 0.1278], ["As", "4i", 0.1463, 0, 0.0279], ["As", "4i", 0.4456, 0, 0.5459], ["O", "4i", 0.2769, 0, 0.628]], "relaxed_in": "r²SCAN", "starting_structure": "a calculated one, made by putting other elements into a structure from the Materials Project or the Crystallography Open Database and relaxing it with the learned potential PET-OMat"}, "values": {"net_doping_per_cm3": [1e+18, 1e+19, 1e+20, 1e+21], "seebeck_coefficient_microvolt_per_K": {"300 K": [-447, -260, -111, -32], "600 K": [-104, -305, -189, -62], "900 K": [-22, -104, -224, -86]}, "seebeck_coefficient_with_scattering_by_density_of_states_microvolt_per_K": {"300 K": [-371, -186, -41, -1], "600 K": [42, -187, -106, -11], "900 K": [106, 52, -124, -28]}, "seebeck_coefficient_by_axis_microvolt_per_K": {"best conducting": {"300 K": [-440, -250, -98, -23], "600 K": [-224, -317, -170, -46], "900 K": [-120, -185, -212, -68]}, "second": {"300 K": [-467, -294, -143, -36], "600 K": [132, -237, -221, -70], "900 K": [140, 65, -226, -95]}, "third": {"300 K": [-476, -291, -141, -47], "600 K": [-262, -364, -226, -89], "900 K": [-240, -275, -272, -115]}}, "conductivity_over_relaxation_time_1e18_per_ohm_m_s": {"300 K": [0.11, 1.0, 8.5, 45], "600 K": [0.46, 0.91, 7.0, 42], "900 K": [1.9, 2.0, 6.0, 39]}, "conductivity_over_relaxation_time_by_axis_1e18_per_ohm_m_s": {"best conducting": {"300 K": [0.24, 2.4, 18, 68], "600 K": [0.76, 1.8, 14, 64], "900 K": [2.7, 3.0, 11, 58]}, "second": {"300 K": [0.044, 0.44, 4.7, 40], "600 K": [0.48, 0.59, 4.5, 37], "900 K": [2.4, 2.2, 4.4, 33]}, "third": {"300 K": [0.029, 0.28, 3.0, 26], "600 K": [0.14, 0.33, 2.9, 26], "900 K": [0.6, 0.71, 2.8, 25]}}, "undoped_seebeck_coefficient_microvolt_per_K": {"300 K": -122, "600 K": -45, "900 K": -13}, "undoped_seebeck_coefficient_with_scattering_by_density_of_states_microvolt_per_K": {"300 K": -9, "600 K": 88, "900 K": 112}, "undoped_seebeck_coefficient_by_axis_microvolt_per_K": {"best conducting": {"300 K": -339, "600 K": -177, "900 K": -111}, "second": {"300 K": 314, "600 K": 182, "900 K": 147}, "third": {"300 K": -231, "600 K": -229, "900 K": -235}}, "undoped_conductivity_over_relaxation_time_1e18_per_ohm_m_s": {"300 K": 0.012, "600 K": 0.45, "900 K": 1.9}, "undoped_conductivity_over_relaxation_time_by_axis_1e18_per_ohm_m_s": {"best conducting": {"300 K": 0.021, "600 K": 0.71, "900 K": 2.7}, "second": {"300 K": 0.011, "600 K": 0.52, "900 K": 2.5}, "third": {"300 K": 0.0031, "600 K": 0.13, "900 K": 0.59}}, "undoped_carriers_of_each_sign_per_cm3": {"300 K": 6.6e+16, "600 K": 3e+18, "900 K": 1.4e+19}, "fermi_level_above_the_conduction_band_bottom_eV": {"300 K": [-0.07, -0.01, 0.09, 0.29], "600 K": [-0.14, -0.08, 0.05, 0.28], "900 K": [-0.17, -0.14, -0.01, 0.26]}, "conductivity_mass_in_electron_masses": {"300 K": [0.27, 0.28, 0.33, 0.63], "600 K": [0.36, 0.36, 0.4, 0.67], "900 K": [0.46, 0.46, 0.49, 0.73]}, "seebeck_mass_in_electron_masses": {"300 K": [0.72, 0.74, 0.88, 1.1], "600 K": [0.88, 0.89, 0.94, 1.1], "900 K": [0.97, 0.97, 0.99, 1.0]}, "highest_power_factor_over_relaxation_time_1e10_W_per_m_K2_s": {"300 K": 11, "600 K": 26, "900 K": 39}, "doping_at_that_power_factor_per_cm3": {"300 K": 9e+19, "600 K": 2e+20, "900 K": 3e+20}, "seebeck_coefficient_at_that_power_factor_microvolt_per_K": {"300 K": -117, "600 K": -149, "900 K": -156}, "gap_of_these_bands_eV": 0.27}, "ground_state": {"method": "r²SCAN", "program": "dft", "energy_above_hull_meV_per_atom": 0, "magnetic_order": "none"}, "notes_on_the_results": {"notes": ["The bands are r²SCAN's, corrected by a fit to HSE06's own levels at 41 k-points. Near the edges the fit misses a point that is left out of it by about 4 meV, on average.", "The bands have a gap of 0.27 eV, against a gap of 0.12 eV in r²SCAN with spin–orbit coupling. HSE06 was made self-consistent on a thin k-mesh, which can widen a narrow gap by about 0.05 eV. HSE06 places f bands only roughly, so these results would be unreliable if the narrow f bands of La lay near a band edge, which this calculation doesn't tell.", "Within 0.3 eV of their bottom, the conduction bands have minima at a point near k = (0.58, 0, −0.4) (2 valleys) and at a point near k = (0.99, 0.39, −0.49) (2 valleys, 0.07 eV higher). Here k is in the reciprocal axes of the conventional cell. Valleys with a barrier of under 15 meV between them count as one.", "The undoped crystal's own electrons and holes change the coefficient by 10 μV/K or more up to 10¹⁹ per cm³ at 600 K and up to 10²⁰ at 900 K, and the second set's often at heavier doping and lower temperature too. Those values hang on the gap, and on giving electrons and holes the same relaxation time.", "The undoped values hang on the gap, and the coefficient above all on the assumption that electrons and holes have the same relaxation time. At 600 and 900 K the two sets disagree even in its sign, so the bands alone don't settle it. At 300 K they hold only for a perfect crystal, since a real one's defects can outnumber so few carriers.", "The remaining notes are on the crystal's structure and ground state.", "In r²SCAN, a gap as narrow as this crystal's is often half the real one, or less."]}, "run_times": {"this_property": ["r²SCAN+SOC single point with band energies, 12 runs (12 atoms, 81 k-points): from 26 s (bands at 12 k-points) to 2.1 min (bands at 50 k-points) on 16 vCPUs, summing to 10 min.", "Gaussian-process model of a hybrid's correction to the bands, 3 runs: 2 s each on 4 vCPUs (Intel Xeon), summing to 6 s.", "HSE06+SOC single point with band energies, 4 runs (12 atoms, 24 k-points, light settings): from 80 s to 1.9 min (both of those: bands at 9 k-points) on 32 vCPUs, summing to 6.0 min.", "BoltzTraP2, band interpolation and Boltzmann transport (12 atoms, 7 bands, 699 irreducible k-points): 21 s on 4 vCPUs (Intel Xeon).", "BoltzTraP2, band interpolation and search for valleys (12 atoms, 7 bands, 699 irreducible k-points): 18 s on 4 vCPUs (Intel Xeon).", "Together these used 6.0 vCPU-hours."]}}